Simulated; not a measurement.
{"formula": "BaCu2GeS4", "space_group": "I222", "property": "relaxed structure and formation energy", "method": {"name": "r²SCAN", "program": "dft", "known_error": "On compounds other than oxides and halides in our tests, it missed measured formation enthalpies by 0.06 eV per atom and volumes by 1.6% on average. Its competing phases and elements may have used any of our builds. Put on one zero, their energies agreed within 0.13 meV per atom in nine of ten, but about one magnetic run in fifty ended in another state."}, "notes": ["A learned potential took the relaxation's first steps, and DFT finished it. No distortion of lower symmetry was looked for, except any that an order of spins or orbitals brings, so the crystal may be unstable against one.", "The hull is built from a list of measured and predicted phases of these elements, in the same method. Most of those were relaxed by a learned potential and then loosely by DFT, which in a few left the potential's cell as it was.", "In our tests the cohesive energies of 22 transition metals missed by 0.4 eV per atom on average, and a compound carries its elements' errors in proportion.", "The formation energy is relative to bcc Ba, fcc Cu, diamond Ge and orthorhombic S₈.", "r²SCAN puts Cu's and Ag's filled d levels too high, so such a compound's gap is typically 0.6 to 1.1 eV too narrow, and can close."], "structure": {"cell": {"a": 6.201, "b": 7.338, "c": 8.093}, "sites": [["Ba", "2a", 0, 0, 0], ["Cu", "4j", 0, 0.5, 0.163], ["Ge", "2c", 0, 0, 0.5], ["S", "8k", 0.2118, 0.1702, 0.6618]], "relaxed_in": "r²SCAN", "before_relaxation": {"source": "a calculated one from the Alexandria database", "space_group": "I222", "cell": {"a": 6.23, "b": 7.418, "c": 8.193}, "sites": [["Ba", "2a", 0, 0, 0], ["Cu", "4j", 0, 0.5, 0.1629], ["Ge", "2c", 0, 0, 0.5], ["S", "8k", 0.2121, 0.1696, 0.6626]]}}, "values": {"formation_energy_eV_per_atom": -0.93, "energy_above_hull_meV_per_atom": 38, "cohesive_energy_eV_per_atom": 4.12, "band_gap_eV": 0.89, "gap_is_direct": true, "least_direct_gap_eV": 0.89, "density_g_per_cm3": 4.2, "volume_Å3_per_atom": 23.02, "magnetic_order": "none", "dimensions_of_bonding": 3, "is_polar": false, "nearest_neighbours_Å": {"Cu–S": 2.18, "Ge–S": 2.24, "Ba–S": 3.28}, "neighbours": {"Ba": "8 S at 3.28 Å", "Cu": "4 S (2 at 2.18 and 2 at 3.10 Å, the nearest two 179° apart) and 1 Cu at 2.64 Å [CuS₄, with angles of 84, 96, 126 and 179°; 2 more S at 3.42 Å]", "Ge": "4 S at 2.24 Å [GeS₄ tetrahedron]", "S": "2 Cu at 2.18 and 3.10 Å, 1 Ge at 2.24 Å and 2 Ba at 3.28 Å"}, "shortest_distances_of_other_pairs_Å": {"Cu–Ge": 3.37, "Ba–Cu": 3.9}, "lowest_mixture_of_other_formulas": [{"formula": "Cu3GeS4", "space_group": "I-42m", "share_of_atoms": 0.5, "formation_energy_eV_per_atom": -0.429, "structure_is_from": "Alexandria"}, {"formula": "Ba2GeS4", "space_group": "P2_1/m", "share_of_atoms": 0.438, "formation_energy_eV_per_atom": -1.717, "structure_is_by_analogy": true}, {"formula": "Cu", "share_of_atoms": 0.062}], "energy_above_that_mixture_meV_per_atom": 35}, "measured": ["Measured on Cu2BaGeS4 (trigonal): band gap 2.49 eV (single crystal).", "Measured on BaCu2GeS4 (P3121): band gap 2.49 eV (UV-vis diffuse reflectance).", "Measured on BaCu2GeS4 (P3121): band gap 2.47 eV (powder).", "Measured on Cu2BaGeS4 (trigonal): density 4.432 g/cm³ (single crystal, calculated from X-ray cell).", "Measured on Cu2BaGeS4 (trigonal): density 4.32 g/cm³ (directly measured, not X-ray).", "Measured on BaCu2GeS4 (P31): volume 21.65 Å³/atom (diffraction)."], "notes_on_the_results": {"notes": ["Through its 8 S, Ba shares edges with 8 Cu and 2 Ge, and corners with 8 Ba and 4 Ge. Through its 4 S, Cu shares edges with 4 Ba, and corners with 4 Cu (Cu–S–Cu 142°) and 4 Ge. Through its 4 S, Ge shares edges with 2 Ba, and corners with 4 Ba and 8 Cu.", "The crystal lies 38 meV per atom above another structure of this formula, one from the Materials Project in space group P3_121. That structure has a formation energy of −0.968 eV per atom and 21.6 Å³ per atom, and is listed with 24 atoms in its primitive cell. On its own mesh of k-points, that structure's gap is 1.5 eV in r²SCAN. The Materials Project or the COD lists a sample in that space group.", "The Ba₂GeS₄ in the mixture lies 19 meV per atom below a measured form, which is in space group Pnma (COD 1538526).", "No moments survive from a start with parallel spins.", "The band gap is direct, at the zone-boundary point k = (0, 0, 1). Here k is in the reciprocal axes of the conventional cell."]}, "run_times": {"relaxation_and_ground_state": ["The learned potential PET-MAD, first guess at the structure, which DFT may not use (8 atoms): 11 s on 4 vCPUs (AMD EPYC).", "r²SCAN single point, 2 runs (8 atoms): 12 s (6×6×6 k-mesh) and 14 s (4×4×4 k-mesh, spin-polarised) on 4 vCPUs (AMD EPYC).", "r²SCAN relaxation (8 atoms, 96 k-points, 5 steps): 15 s on 4 vCPUs (AMD EPYC).", "r²SCAN single point with band energies, 2 runs (8 atoms, 5×5×5 k-mesh): 11 s (bands at 4 k-points) and 26 s (bands at 131 k-points) on 4 vCPUs (AMD EPYC).", "Together these used 5.9 vCPU-minutes."]}}